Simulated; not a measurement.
{"formula": "Si", "crystal": "Si", "space_group": "Fd-3m", "property": "how much a point defect lowers the lattice thermal conductivity", "of": {"defect": "Li between the atoms", "charge": 1, "unpaired_electrons": 0, "masses_amu": {"Li": 6.9}, "1e20_per_cm3_as_percent_of_the_atoms": 0.2}, "series": ["Defects between the atoms in Si, at a charge of +1, as scatterers of heat", "Li between the atoms in Si, at each charge, as a scatterer of heat", "Li between the atoms in different crystals, at a charge of +1, as a scatterer of heat"], "method": {"programs": "VASP 6.6.1 for the forces, phono3py 4.13 for three-phonon scattering and the Boltzmann equation, FourPhonon 1.3 for four-phonon scattering, and our own scripts for the sum over the three lowest branches, isotope scattering (by Tamura's formula), relaxations, force constants and T-matrix", "steps": ["The defect's spin and starting structure were taken from a separate search of ours in VASP, among several structures. By that search's energies in r²SCAN, set against HSE06's band edges, this is its stable charge for Fermi levels from 0 to 1.11 eV above the valence-band top, in a gap of 1.14 eV.", "It was relaxed in r²SCAN in supercells of 64 and 216 sites, and from r²SCAN's structure in HSE06 and in PBEsol in 64, each at that method's own lattice constants, in a uniform background charge. Since one k-point can distort a defect in the small supercell, r²SCAN relaxed it there with 4 symmetric ones, and the force that one alone then leaves was taken out of the other two methods' relaxations. Its distances and stretching constants are given for the large supercell in r²SCAN, and for the small one in the other two.", "In each of those, force constants were calculated for the guest and its first neighbours, and for any far-moved or spin-bearing atoms and their neighbours, by moves of ±0.02 Å, with symmetry used for equivalent atoms. HSE06 and PBEsol take the change from the small supercell to the large one from r²SCAN. Further out, to about 11 Å, the change in the force constants comes from the defect's strain and the pure crystal's third-order constants.", "Each phonon's rate of scattering is the T-matrix's, which holds to all orders for one defect in an endless crystal (after Mingo and others, 2010). It's averaged over the defect's orientations, multiplied by the concentration, and added to the phonon's other rates. A rate that is given for a frequency is a weighted mean over the phonons within about 12% of it, each scaled to it as the fourth power (or within about 20% and as the square, for the pure crystal's). So near a sharp resonance it can be far from the rate at that very frequency. Mass and bonds interfere, so their separate parts don't add up to the whole. A resonance here is a frequency at which one scattering channel's phase shift rises through an odd multiple of π/2, where that channel scatters as strongly as it can. It may be sharp or very broad, and is counted only if the shift goes on by at least 0.1π before it falls back. The shifts are found with the crystal's spectrum smoothed over about 0.2% of its highest frequency, so a resonance that needs a sharper feature of that spectrum, such as a flat band's edge, isn't counted. In 200 tests on coarser grids of frequencies and wavevectors, 96% gave the same result within 3%. In the others the lowest resonance moved by up to 60%, or was found on only one grid.", "The pure crystal was relaxed in each method, at 0 K and with no thermal expansion. HSE06's was relaxed in r²SCAN with the hybrid's change in the forces and stress added, as found in a supercell of 64 atoms.", "Its harmonic force constants come from moving each atom by ±0.02 Å, in r²SCAN in a supercell of 216 atoms. HSE06's and PBEsol's are those, plus the method's own difference from r²SCAN in 64 atoms. Each supercell has one k-point, away from Γ, and a cutoff of 420 eV.", "Its third- and fourth-order constants were fitted to the forces in small, randomly shaken supercells, in r²SCAN and in PBEsol. HSE06 has no fit of its own. It takes r²SCAN's, with the third order multiplied by 1.02, the ratio of the two methods' cubic forces in one shaken supercell.", "The conductivity is the lattice's alone, with three-phonon, four-phonon and natural isotope scattering, and is a mean over directions unless one is named. Relaxation times were summed over a mesh of 29,791 wavevectors, except in the three lowest branches, which our own script summed over 6,000 distinct ones that crowd towards Γ. There the three- and four-phonon rates are interpolated, with the three-phonon ones near Γ calculated on meshes two and four times as fine. For longer waves than were calculated, both are taken to fall as the square of the frequency. What the full solution of the Boltzmann equation adds to the relaxation times' result was taken from a mesh of 9,261 wavevectors, and the tunnelling between branches was added."], "known_error": "This method missed our pass mark against measurements at 300 K. For 11 impurities that give few free carriers, r²SCAN's added thermal resistivity is typically off by a factor of 1.6, either way, where the mark was 1.5. The worst three are off by 2.5 to 3, and the conductivity itself typically by 22%. Of 21 pairs of their samples that differ clearly, 15 are in the right order. A twelfth impurity gave no result. No interstitial is in that check. It's much worse for dopants that give free carriers. For five in Si, 3C-SiC and GaN, the measured added resistivity is typically four times r²SCAN's, and can be far more, probably because the carriers' own scattering is left out. So these values aren't those of a crystal with that many free carriers. The change in the force constants is cut off beyond the nearest atoms, in every method alike. Against r²SCAN's own forces for a frozen sound wave, on ten dopants, that put the bonds' part of the scattering off by about 10% in the middle of the acoustic band, and by a typical factor of 1.5 (2.7 at worst) at the lowest frequencies tested, either way. Against published calculations of 12 defects, r²SCAN's added resistivity is within 40% for nine. For three shallow dopants it's about two to four times smaller than theirs, which we haven't explained."}, "results": {"r²SCAN": {"mean_conductivity_at_300_K_without_free_carriers_W_per_m_K": {"pure": 159, "1e17 per cm³": 159, "1e18 per cm³": 158, "1e19 per cm³": 155, "1e20 per cm³": 132, "1e21 per cm³": 83.2}, "defects_per_cm3_that_lower_it_by": {"a tenth": 4.7e+19, "half": "over 1e21"}, "with_1e20_defects_per_cm3": {"fall_at_300_K_percent": 17, "added_thermal_resistivity_at_300_K_m_K_per_kW": 1.3, "conductivity_at_300_K_with_part_of_the_scattering_W_per_m_K": {"the change of the bonds alone, as if the guest had no mass": 133}, "other_conductivities_W_per_m_K": {"at 200 K": {"pure": 285, "with_defects": 225}, "at 400 K": {"pure": 110, "with_defects": 94.8}, "at 600 K": {"pure": 67.1, "with_defects": 60.4}, "with boundaries that limit free paths to 20 nm, at 300 K": {"pure": 17.9, "with_defects": 15.4}, "with boundaries that limit free paths to 100 nm, at 300 K": {"pure": 46.2, "with_defects": 36.2}, "with boundaries that limit free paths to 1000 nm, at 300 K": {"pure": 95.0, "with_defects": 73.2}}, "below_which_half_of_the_heat_is_carried_by_relaxation_times_at_300_K": {"frequency_THz": {"pure": 3.1}, "free_path_nm": {"pure": 370}}, "mean_scattering_rates_of_phonons_at_300_K_per_ns": {"1 THz": {"by_the_defects": 0.0076, "by_their_bonds_alone": 0.0059, "in_the_pure_crystal": 0.95}, "1.5 THz": {"by_the_defects": 0.043, "by_their_bonds_alone": 0.033, "in_the_pure_crystal": 2.5}, "2 THz": {"by_the_defects": 0.16, "by_their_bonds_alone": 0.12, "in_the_pure_crystal": 5.5}, "3 THz": {"by_the_defects": 1.4, "by_their_bonds_alone": 1.2, "in_the_pure_crystal": 14}, "4 THz": {"by_the_defects": 14, "by_their_bonds_alone": 14, "in_the_pure_crystal": 41}, "6 THz": {"by_the_defects": 37, "by_their_bonds_alone": 43, "in_the_pure_crystal": 53}}}, "lowest_resonance": {"frequency_THz": 7.0}, "the_guest's_neighbours": [{"to": "4 Si", "distance_Å": 2.44, "stretching_constant_eV_per_Å2": 2.8}, {"to": "6 Si", "distance_Å": 2.74, "stretching_constant_eV_per_Å2": 0.9}], "principal_stiffnesses_against_moving_that_atom_alone_eV_per_Å2": {"Li": [4.2, 4.2, 4.2]}}, "HSE06": {"mean_conductivity_at_300_K_without_free_carriers_W_per_m_K": {"pure": 167, "1e17 per cm³": 167, "1e18 per cm³": 167, "1e19 per cm³": 163, "1e20 per cm³": 140, "1e21 per cm³": 89.3}, "defects_per_cm3_that_lower_it_by": {"a tenth": 5.1e+19, "half": "over 1e21"}, "with_1e20_defects_per_cm3": {"fall_at_300_K_percent": 16, "added_thermal_resistivity_at_300_K_m_K_per_kW": 1.2, "conductivity_at_300_K_with_part_of_the_scattering_W_per_m_K": {"the change of the bonds alone, as if the guest had no mass": 141}, "other_conductivities_W_per_m_K": {"at 200 K": {"pure": 302, "with_defects": 241}, "at 400 K": {"pure": 116, "with_defects": 101}, "at 600 K": {"pure": 70.9, "with_defects": 64.2}, "with boundaries that limit free paths to 20 nm, at 300 K": {"pure": 18.1, "with_defects": 15.6}, "with boundaries that limit free paths to 100 nm, at 300 K": {"pure": 46.6, "with_defects": 36.7}, "with boundaries that limit free paths to 1000 nm, at 300 K": {"pure": 97.0, "with_defects": 75.4}}, "below_which_half_of_the_heat_is_carried_by_relaxation_times_at_300_K": {"frequency_THz": {"pure": 3.0}, "free_path_nm": {"pure": 440}}, "mean_scattering_rates_of_phonons_at_300_K_per_ns": {"1 THz": {"by_the_defects": 0.007, "by_their_bonds_alone": 0.0053, "in_the_pure_crystal": 0.88}, "1.5 THz": {"by_the_defects": 0.039, "by_their_bonds_alone": 0.031, "in_the_pure_crystal": 2.3}, "2 THz": {"by_the_defects": 0.14, "by_their_bonds_alone": 0.11, "in_the_pure_crystal": 5.0}, "3 THz": {"by_the_defects": 1.3, "by_their_bonds_alone": 1.2, "in_the_pure_crystal": 13}, "4 THz": {"by_the_defects": 13, "by_their_bonds_alone": 14, "in_the_pure_crystal": 39}, "6 THz": {"by_the_defects": 37, "by_their_bonds_alone": 42, "in_the_pure_crystal": 56}}}, "lowest_resonance": {"frequency_THz": 7.1}, "the_guest's_neighbours": [{"to": "4 Si", "distance_Å": 2.43, "stretching_constant_eV_per_Å2": 2.7}, {"to": "6 Si", "distance_Å": 2.73, "stretching_constant_eV_per_Å2": 0.9}], "principal_stiffnesses_against_moving_that_atom_alone_eV_per_Å2": {"Li": [4.0, 4.0, 4.0]}}, "PBEsol": {"mean_conductivity_at_300_K_without_free_carriers_W_per_m_K": {"pure": 127, "1e17 per cm³": 127, "1e18 per cm³": 127, "1e19 per cm³": 125, "1e20 per cm³": 109, "1e21 per cm³": 70.2}, "defects_per_cm3_that_lower_it_by": {"a tenth": 5.9e+19, "half": "over 1e21"}, "with_1e20_defects_per_cm3": {"fall_at_300_K_percent": 15, "added_thermal_resistivity_at_300_K_m_K_per_kW": 1.4, "conductivity_at_300_K_with_part_of_the_scattering_W_per_m_K": {"the change of the bonds alone, as if the guest had no mass": 110}, "other_conductivities_W_per_m_K": {"at 200 K": {"pure": 231, "with_defects": 186}, "at 400 K": {"pure": 87.3, "with_defects": 77.1}, "at 600 K": {"pure": 52.9, "with_defects": 48.7}, "with boundaries that limit free paths to 20 nm, at 300 K": {"pure": 15.3, "with_defects": 13.2}, "with boundaries that limit free paths to 100 nm, at 300 K": {"pure": 36.2, "with_defects": 29.1}, "with boundaries that limit free paths to 1000 nm, at 300 K": {"pure": 73.1, "with_defects": 58.3}}, "below_which_half_of_the_heat_is_carried_by_relaxation_times_at_300_K": {"frequency_THz": {"pure": 2.6}, "free_path_nm": {"pure": 540}}, "mean_scattering_rates_of_phonons_at_300_K_per_ns": {"1 THz": {"by_the_defects": 0.012, "by_their_bonds_alone": 0.0095, "in_the_pure_crystal": 1.1}, "1.5 THz": {"by_the_defects": 0.067, "by_their_bonds_alone": 0.055, "in_the_pure_crystal": 2.8}, "2 THz": {"by_the_defects": 0.26, "by_their_bonds_alone": 0.22, "in_the_pure_crystal": 6.3}, "3 THz": {"by_the_defects": 5.0, "by_their_bonds_alone": 5.0, "in_the_pure_crystal": 21}, "4 THz": {"by_the_defects": 29, "by_their_bonds_alone": 30, "in_the_pure_crystal": 66}, "6 THz": {"by_the_defects": 58, "by_their_bonds_alone": 62, "in_the_pure_crystal": 84}}}, "lowest_resonance": {"frequency_THz": 6.4}, "the_guest's_neighbours": [{"to": "4 Si", "distance_Å": 2.44, "stretching_constant_eV_per_Å2": 2.6}, {"to": "6 Si", "distance_Å": 2.73, "stretching_constant_eV_per_Å2": 0.9}], "principal_stiffnesses_against_moving_that_atom_alone_eV_per_Å2": {"Li": [4.0, 4.0, 4.0]}}}, "agreement": "At 300 K, 1e20 of these defects per cm³ lower the mean conductivity by 17% in r²SCAN, 16% in HSE06 and 15% in PBEsol. So the methods agree closely on the added resistivity, whose largest value is 1.17 times the smallest. The lowest resonance is at 7.0 THz in r²SCAN, 7.1 THz in HSE06 and 6.4 THz in PBEsol.", "structure": {"host": {"cell_in_Å": {"r²SCAN": {"a": 5.44}, "HSE06": {"a": 5.432}, "PBEsol": {"a": 5.436}}, "sites_in_r²SCAN": [["Si", "8a", 0.125, 0.125, 0.125]], "origin_choice": 2, "starting_structure": "a measured one from the Crystallography Open Database"}, "the_guest's_place_in_r²SCAN_as_fractions_of_the_cell": [0.875, 0.375, 0.875], "nearby_atoms_in_r²SCAN_in_Å_from_the_guest_with_x_along_a_and_y_in_the_plane_of_a_and_b": [["Li", 0.0, 0.0, 0.0], ["Si", 1.41, -1.41, 1.41], ["Si", 1.41, 1.41, -1.41], ["Si", -1.41, -1.41, -1.41], ["Si", -1.41, 1.41, 1.41], ["Si", 2.74, 0.0, 0.0], ["Si", 0.0, 0.0, 2.74], ["Si", 0.0, -2.74, 0.0], ["Si", 0.0, 2.74, 0.0], ["Si", 0.0, 0.0, -2.74], ["Si", -2.74, 0.0, 0.0]]}, "notes": {"on all the methods": ["These values are for this defect alone, spread at random, with no clusters or precipitates. The higher concentrations may be far more than the crystal can dissolve.", "A charged defect comes with free carriers or with other defects that balance its charge, and their own scattering is left out, as is any heat that carriers conduct. For a shallow dopant, the free carriers can scatter more than the dopant does.", "Spin–orbit coupling is left out.", "In r²SCAN, the added resistivity at 1e20 per cm³ changes by 1.7% without the finest mesh of wavevectors, by relaxation times.", "The pure crystal's own force constants and scattering rates were calculated once beforehand, in 83 core-hours, which the runs below leave out.", "VASP prints its BRMIX warning once in a charged cell's first, rough run, since that starts from neutral atoms' density. That one is harmless."]}, "run_times": ["r²SCAN relaxation in VASP, 2 runs (65 to 217 atoms): 292 to 326 s each on 32 vCPUs (AMD EPYC, Intel Xeon).", "r²SCAN relaxation in VASP (65 atoms): 47 s on 16 vCPUs (AMD EPYC).", "r²SCAN force constants in VASP (65 atoms): 430 s on 16 vCPUs (Intel Xeon).", "the change in the force constants, and the supercell's stability, 4 runs: 2 to 3 s each on 4 vCPUs (AMD EPYC).", "r²SCAN force constants in VASP, 3 runs (217 atoms): 1,009 to 1,757 s each on 32 vCPUs (AMD EPYC).", "the T-matrix, and the Boltzmann equation in phono3py, 3 runs: 263 to 471 s each on 16 vCPUs (AMD EPYC, Intel Xeon).", "the scattering's phase shifts, for any resonances, 3 runs: 60 to 94 s each on 16 vCPUs (AMD EPYC).", "HSE06 relaxation in VASP (65 atoms): 269 s on 16 vCPUs (AMD EPYC).", "HSE06 force constants in VASP (65 atoms): 887 s on 16 vCPUs (Intel Xeon).", "PBEsol relaxation in VASP (65 atoms): 240 s on 16 vCPUs (AMD EPYC).", "PBEsol force constants in VASP (65 atoms): 188 s on 16 vCPUs (AMD EPYC)."]}